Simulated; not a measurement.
{"formula": "Al2CS", "space_group": "P-4m2", "property": "piezoelectric response", "method": {"name": "r²SCAN, from the Berry phases and stresses of strained cells, the Born charges and the vibrations at Γ, at 0 K", "program": "dft", "known_error": "In our tests of r²SCAN on three crystals like wurtzite, d₃₃ was 2 to 20% from the measured one, and a soft crystal's coefficients, or those whose electrons' and atoms' parts largely cancel, can be much further off."}, "notes": ["The coefficients are the independent ones of one domain, in Voigt's notation, with x along a and y in the plane of a and b. e is for a held strain, and d for a free crystal. Both change sign in the inverted crystal."], "caution": "Some of these results are doubtful; see the notes after them.", "values": {"largest_longitudinal_e_C_per_m2": 0.01, "largest_longitudinal_d_pC_per_N": 0.0, "largest_shear_d_pC_per_N": 1.2, "size_of_hydrostatic_d_pC_per_N": 0.0, "largest_longitudinal_g_mV_m_per_N": 0.4, "largest_thickness_coupling_k2_percent": 0.0, "largest_shear_thickness_coupling_k2_percent": 0.1, "largest_clamped_film_e31f_C_per_m2": 0.15, "largest_harvesting_figure_GPa": 0.23, "e_C_per_m2": {"e15": -0.06, "e31": 0.15}, "d_pC_per_N": {"d15": -0.7, "d31": 0.6}, "elastic_constants_GPa": {"C11": 264, "C12": 22.0, "C13": 82.9, "C33": 201, "C44": 91.5, "C66": 39.0}}, "structure": {"cell": {"a": 3.443, "c": 5.131}, "sites": [["Al", "2g", 0, 0.5, 0.1885], ["C", "1a", 0, 0, 0], ["S", "1c", 0.5, 0.5, 0.5]], "relaxed_in": "r²SCAN", "starting_structure": "a calculated one from the Open Quantum Materials Database"}, "ground_state": {"method": "r²SCAN", "program": "dft", "energy_above_hull_meV_per_atom": 48, "magnetic_order": "none"}, "notes_on_the_results": {"notes": ["The longitudinal e is largest in size along (x, y, z) = (0.82, 0.00, 0.58), at +0.01 C/m². Of that, −0.85 comes from the electrons with the atoms held, and +0.86 from the atoms' shifts.", "A plate's most nearly longitudinal thickness vibration has a coupling k² of under 0.1%, however the plate is cut. A shear thickness vibration's k² is up to 0.1%, with the normal along (x, y, z) = (0.97, 0.00, 0.26). Its motion is along (x, y, z) = (−0.26, 0.00, 0.97), with an e of 0.06 C/m² in size and a stiffness at zero field of 87.2 GPa. The static permittivity along that normal is 9.5.", "In a film that its substrate holds in the plane, the transverse coefficient e₃₁,f, which is the charge on its faces for a stretch in the plane, is up to 0.15 C/m² in size, with the film's normal along c. With that normal, e₃₁,f is −0.15 C/m² for a stretch along (x, y, z) = (0.00, 1.00, 0.00), against +0.15 for one across that. Of the −0.15, +0.73 comes from the electrons with the atoms held, and −0.88 from the atoms' shifts, to which the vibration at 396 cm⁻¹ (66% S and 32% Al, by kinetic energy) gives −0.44. The harvesting figure e₃₁,f²/ε is up to 0.23 GPa, with the normal along c, where the film's relative permittivity is 11.0.", "In size, the largest longitudinal d is 0.0 pC/N, along (x, y, z) = (0.82, 0.00, 0.58). The largest voltage coefficient g of a plate with electrodes on its faces, which is d over the free crystal's permittivity, both along its normal, is 0.4 mV m/N, along (x, y, z) = (0.83, 0.00, 0.56). The largest shear coefficient of any cut is 1.2 pC/N in size, with the field along c, and the shear in the plane normal to the field. The crystal isn't polar, so an equal pressure on all sides gives no polarisation.", "The electrons' and the atoms' parts largely cancel, so e and the figures that follow from it are rough.", "The remaining notes are on the crystal's structure and ground state.", "The crystal lies 48 meV per atom above another structure of this formula, one from OQMD in space group I-42d.", "At its size, the gap in r²SCAN is typically 20 to 40% too narrow, by our tests, and can be under half the real one."]}, "run_times": {"this_property": ["r²SCAN DFPT Γ-point phonons, permittivity and Born charges with their ground state (4 atoms, 256 k-points, further k-points of its own for the field's response): 20 s on 4 vCPUs (AMD EPYC).", "r²SCAN single point with Berry-phase polarisation, 5 runs (4 atoms, 700 k-points): 6 to 9 s each on 4 vCPUs (AMD EPYC), summing to 37 s.", "Together these used 3.8 vCPU-minutes."]}}